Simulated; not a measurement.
{"conductor": "Co (hcp)", "space_group": "P6_3/mmc (194)", "shape": "a free-standing (0001) film", "atoms_in_the_bare_cut's_repeat": "Co4", "cover_on_the_upper_face": "Cl", "nominal_thickness_nm_at_PBEsol's_lattice": 0.79, "series": ["The (0001) films of Co (hcp), with Cl on the upper face", "Covers on the 0.79 nm (0001) film of Co (hcp)"], "about": "The ballistic conductance counts the channels that are open along the current, with the atoms at rest. It's the most that this perfect periodic structure could pass, with ideal contacts, and isn't a resistivity: a real line conducts far less once it's longer than a mean free path, and roughness can scatter its surface's states most.", "method": "Plane-wave PAW DFT in VASP, in PBEsol, r²SCAN and RPBE, at 450 eV, with the datasets Cl and Co, about 13 Å of vacuum and no dipole correction. The structure is PBEsol's, and in r²SCAN and RPBE it's scaled evenly to that method's own bulk volume, without being relaxed again. The self-consistent run, which gives the work function, has a Gaussian smearing of 0.06 eV, and k-points that span 60 Å or more. In its fixed potential we took the bands and their slopes at 1865 k-points in PBEsol, on a mesh that is 3 times as fine near the Fermi level. Our own script then continued each level linearly across its cell of that mesh, found the chemical potential at 300 K, and averaged the number of open channels over the electrons' energies. The bulk's values are calculated likewise, along the same direction. The nominal thickness is that of a layer that holds the conductor's atoms at the bulk's mean volume for an atom. The adsorption energy is over the bare film and half of a molecule of Cl2, at 0 K and with no zero-point energy, so a negative one binds. 1 fΩ m² is 10⁻¹⁵ Ω m², and one quantum is 77.5 µS.", "structure_found_by": "It's a flat cut through the crystal. It keeps PBEsol's bulk lattice along its plane, in the shortest repeat. PBEsol relaxed all its atoms, both as cut and from a shaken start with no symmetry. The shaken one ended no lower, to within 4 meV, so PBEsol then relaxed the other. Longer repeats and other packings weren't searched, so it needn't be the lowest form, and a real film might reconstruct or break up. One Cl atom in each 2 of those repeats was then set on the upper face at 6 places in turn, and the whole film was shaken and relaxed in PBEsol. Those ended up to 0.11 eV apart, and PBEsol relaxed the lowest, in any symmetry that it nearly had and that cost it no energy. It did the same for the next that was over 0.02 eV higher, and this is the lower of the two. Other coverages, other orders and starts beneath the face weren't tried. The cover has one atom in every 2 repeats of the bare film, or 9.6 per nm². It's perfectly ordered, so it changes the bands but scatters nothing. Its atoms lie 2.5 Å apart, in rows that are 4.3 Å apart and run at 60° to [11-20] and 30° to [1-100]. PBEsol's relaxation has 0.1 eV of smearing, and k-points that span 40 Å or more. With those it also tried a start with parallel moments and one with mixed signs, and larger moments where a start didn't settle. As in the bulk, it was relaxed with moments, and the lowest state was kept. The other methods start from its moments. Each method's final run also started from larger moments, whose state is taken, with no further relaxation, if it's over 3 meV lower. Another magnetic order may be lower still. The bare film, with which it's compared, is magnetic.", "tests": "Our sums gave free electrons' exact conductance within 1% in one, two and three dimensions, but they can miscount at a node or a small gap, usually upwards, unless the mesh there is very fine. Several metals' bulk conductances are within about 1% of those that a second code, our DFT code, gave by another method, and CoSi's and CuAl2's within 3%. A finer mesh moved most tested bulks' by at most about 1%. In seven films, of Cu, Ru, Mo, NiAl, MoP, CoSi and NbAs, a cutoff of 600 eV, 5 Å more vacuum, denser k-points or a finer mesh for the bands moved r²SCAN's conductance by at most 1.1%, its excess energy by 0.4% and its work function by 0.03 eV (0.7%). ", "lab_check": "The conductance hasn't been checked against measurements. The work functions missed our check, on 24 clean faces of ten elements, in films of 1.5 nm or more, against Derry, Kern and Worth's recommended values (as arXiv:1902.07811 quotes them). On average r²SCAN's were 0.28 eV (5.9%) off, PBEsol's 0.20 eV (4.2%) and RPBE's 0.41 eV (8.7%), mostly too low, where our mark was 5%. Their changes between faces were 38 to 43% off, against a mark of 35%, though about 89% had the right sign.", "doubts": ["Some of these results are doubtful; see the notes after them."], "results": {"PBEsol": {"ballistic_conductance_along": {"[11-20]": {"in_quanta_of_2e2_over_h_per_nm_of_width": 9.38, "per_area_of_the_cross_section_per_fOhm_m2": 0.917, "the_bulk's_per_fOhm_m2": 1.12, "over_the_bulk's": 0.822, "over_the_bare_film's": 0.741, "quanta_with_the_chemical_potential_shifted_by_eV": {"-0.2": 9.08, "-0.1": 8.96, "+0.1": 10.8, "+0.2": 11.3}, "percent_in_the_up_spin": 48, "conductivity_over_the_bulk's_if_all_states_had_one_lifetime": 0.745}, "[1-100]": {"in_quanta_of_2e2_over_h_per_nm_of_width": 11.4, "per_area_of_the_cross_section_per_fOhm_m2": 1.12, "the_bulk's_per_fOhm_m2": 1.09, "over_the_bulk's": 1.03, "over_the_bare_film's": 0.928, "quanta_with_the_chemical_potential_shifted_by_eV": {"-0.2": 10.2, "-0.1": 10.6, "+0.1": 12.7, "+0.2": 13.2}, "percent_in_the_up_spin": 47, "conductivity_over_the_bulk's_if_all_states_had_one_lifetime": 1.06}}, "density_of_states_at_the_chemical_potential_per_eV_and_atom_of_the_conductor": 0.898, "the_bulk's_density_of_states": 0.832, "mean_of_the_two_faces'_work_functions_eV": 4.83, "adsorption_energy_eV_per_atom": -1.15, "moments_in_the_atoms'_spheres_muB": {"least": 0.04, "most": 1.71, "sum": 13.14}}, "r²SCAN": {"lengths_scaled_by": 1.0093, "ballistic_conductance_along": {"[11-20]": {"in_quanta_of_2e2_over_h_per_nm_of_width": 8.35, "per_area_of_the_cross_section_per_fOhm_m2": 0.809, "the_bulk's_per_fOhm_m2": 1.06, "over_the_bulk's": 0.763, "over_the_bare_film's": 0.779, "quanta_with_the_chemical_potential_shifted_by_eV": {"-0.2": 8.71, "-0.1": 8.73, "+0.1": 8.1, "+0.2": 9.2}, "percent_in_the_up_spin": 54, "conductivity_over_the_bulk's_if_all_states_had_one_lifetime": 0.708}, "[1-100]": {"in_quanta_of_2e2_over_h_per_nm_of_width": 10.2, "per_area_of_the_cross_section_per_fOhm_m2": 0.989, "the_bulk's_per_fOhm_m2": 1.03, "over_the_bulk's": 0.961, "over_the_bare_film's": 0.987, "quanta_with_the_chemical_potential_shifted_by_eV": {"-0.2": 10.2, "-0.1": 10.5, "+0.1": 10.1, "+0.2": 11.4}, "percent_in_the_up_spin": 56, "conductivity_over_the_bulk's_if_all_states_had_one_lifetime": 1.04}}, "density_of_states_at_the_chemical_potential_per_eV_and_atom_of_the_conductor": 0.496, "the_bulk's_density_of_states": 0.786, "mean_of_the_two_faces'_work_functions_eV": 4.8, "adsorption_energy_eV_per_atom": -1.1, "moments_in_the_atoms'_spheres_muB": {"least": 0.05, "most": 1.89, "sum": 14.88}}, "RPBE": {"lengths_scaled_by": 1.0247, "ballistic_conductance_along": {"[11-20]": {"in_quanta_of_2e2_over_h_per_nm_of_width": 9.11, "per_area_of_the_cross_section_per_fOhm_m2": 0.869, "the_bulk's_per_fOhm_m2": 1.07, "over_the_bulk's": 0.816, "over_the_bare_film's": 0.779, "quanta_with_the_chemical_potential_shifted_by_eV": {"-0.2": 9.28, "-0.1": 8.89, "+0.1": 9.74, "+0.2": 10.9}, "percent_in_the_up_spin": 50, "conductivity_over_the_bulk's_if_all_states_had_one_lifetime": 0.733}, "[1-100]": {"in_quanta_of_2e2_over_h_per_nm_of_width": 11.1, "per_area_of_the_cross_section_per_fOhm_m2": 1.06, "the_bulk's_per_fOhm_m2": 1.04, "over_the_bulk's": 1.02, "over_the_bare_film's": 0.98, "quanta_with_the_chemical_potential_shifted_by_eV": {"-0.2": 10.6, "-0.1": 10.2, "+0.1": 11.8, "+0.2": 12.7}, "percent_in_the_up_spin": 49, "conductivity_over_the_bulk's_if_all_states_had_one_lifetime": 1.04}}, "density_of_states_at_the_chemical_potential_per_eV_and_atom_of_the_conductor": 0.982, "the_bulk's_density_of_states": 0.903, "mean_of_the_two_faces'_work_functions_eV": 4.68, "adsorption_energy_eV_per_atom": -0.66, "moments_in_the_atoms'_spheres_muB": {"least": 0.06, "most": 1.78, "sum": 13.85}}}, "agreement_on_the_conductance_per_area": {"[11-20]": {"range_across_methods_as_percent_of_their_mean": 13, "it_is": "below the bulk's in every method"}, "[1-100]": {"range_across_methods_as_percent_of_their_mean": 12, "it_is": "within 3% of the bulk's in at least one method"}}, "inside_the_film": {"about": "In PBEsol. The shares of the conductance along [11-20] weigh each state by its projections on the atoms' spheres, which favour d orbitals.", "layers": 4, "spacings_of_the_top_layers_in_the_bulk_and_here_A": [[1.981, 1.929], [1.981, 2.023], [1.981, 1.921]], "the_cover": {"atoms_per_nm2": 9.6, "height_over_the_conductor's_highest_atom_A": 1.83, "bonds_within_1.25_times_its_shortest_A": {"Co": [2.3, 2.36, 2.36]}, "percent_of_the_conductance": 5.5}, "percent_of_the_conductance_by_layer_from_the_top": [["Co2", 25.0], ["Co2", 22.6], ["Co2", 20.9], ["Co2", 25.9]]}, "structure_in_PBEsol": {"repeat_A": [[3.681, 2.1252, 0.0], [-1.227, 2.1252, 0.0]], "currents'_directions": {"[11-20]": [1.0, 0.0, 0.0], "[1-100]": [0.0, -1.0, 0.0]}, "atoms_A": [["Co", 2.474, 1.427, 7.478], ["Co", 1.256, 0.724, 9.405], ["Co", 2.478, 1.429, 11.427], ["Co", 1.252, 0.721, 13.32], ["Co", 3.702, 3.553, 7.48], ["Co", 2.479, 2.846, 9.396], ["Co", 3.702, 3.552, 11.419], ["Co", 2.5, 2.859, 13.386], ["Cl", 2.377, 1.371, 15.212]], "their_moments_muB": [1.71, 1.62, 1.65, 1.68, 1.7, 1.62, 1.54, 1.6, 0.03]}, "notes_on_the_results": {"doubts": ["A start with moments didn't settle or gave no result, so a lower magnetic state may be missed.", "Cl atoms this close in their rows probably repel one another, so they bind more weakly than in a sparser cover, and their overlap may be much of the change in conductance."]}, "run_times": ["PBEsol relaxation of a bulk crystal, in VASP, 2 runs (2 atoms): 19 to 57 s each on 16 vCPUs (AMD EPYC).", "PBEsol bands of a bulk crystal, in VASP (2 atoms): 169 s on 16 vCPUs (AMD EPYC).", "r²SCAN relaxation of a bulk crystal, in VASP, 2 runs (2 atoms): 47 to 175 s each on 16 vCPUs (AMD EPYC).", "r²SCAN bands of a bulk crystal, in VASP (2 atoms): 511 s on 16 vCPUs (AMD EPYC).", "RPBE relaxation of a bulk crystal, in VASP, 2 runs (2 atoms): 31 to 58 s each on 16 vCPUs (AMD EPYC).", "RPBE bands of a bulk crystal, in VASP (2 atoms): 154 s on 16 vCPUs (AMD EPYC).", "PBEsol relaxation of a film, in VASP, 13 runs (4 to 9 atoms): 60 to 1,135 s each on 16 vCPUs (AMD EPYC, Intel Xeon).", "PBEsol single point of a film, in VASP, 11 runs (4 to 9 atoms): 35 to 3,493 s each on 16 vCPUs (AMD EPYC, Intel Xeon).", "single point or bands in VASP, with no result, 2 runs: 1,305 to 1,353 s each on 16 vCPUs (AMD EPYC, Intel Xeon).", "PBEsol bands of a film, in VASP, 2 runs (4 to 9 atoms): 594 to 7,175 s each on 16 vCPUs (AMD EPYC, Intel Xeon).", "PBEsol single point of a bulk crystal, in VASP (2 atoms): 36 s on 16 vCPUs (AMD EPYC).", "r²SCAN bands of a film, in VASP, 2 runs (4 to 9 atoms): 1,526 to 10,770 s each on 16 vCPUs (AMD EPYC).", "r²SCAN single point of a film, in VASP, 4 runs (4 to 9 atoms): 387 to 2,200 s each on 16 vCPUs (AMD EPYC).", "r²SCAN single point of a bulk crystal, in VASP (2 atoms): 75 s on 16 vCPUs (AMD EPYC).", "RPBE bands of a film, in VASP, 2 runs (4 to 9 atoms): 569 to 3,265 s each on 16 vCPUs (AMD EPYC).", "RPBE single point of a film, in VASP, 4 runs (4 to 9 atoms): 122 to 598 s each on 16 vCPUs (AMD EPYC).", "RPBE single point of a bulk crystal, in VASP (2 atoms): 36 s on 16 vCPUs (AMD EPYC).", "PBEsol relaxation of a molecule, in VASP, 2 runs (2 atoms): 10 to 11 s each on 16 vCPUs (Intel Xeon).", "PBEsol single point of a molecule, in VASP (2 atoms): 6 s on 16 vCPUs (Intel Xeon).", "r²SCAN relaxation of a molecule, in VASP, 2 runs (2 atoms): 20 to 36 s each on 16 vCPUs (Intel Xeon).", "r²SCAN single point of a molecule, in VASP (2 atoms): 18 s on 16 vCPUs (AMD EPYC).", "RPBE relaxation of a molecule, in VASP, 2 runs (2 atoms): 8 to 14 s each on 16 vCPUs (AMD EPYC).", "RPBE single point of a molecule, in VASP (2 atoms): 9 s on 16 vCPUs (AMD EPYC)."]}